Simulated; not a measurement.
{"formula": "KNp6O18", "space_group": "P1", "property": "magnetic ground state among collinear orders", "method": {"name": "r²SCAN+U (U = 1 eV on Np)", "program": "dft", "known_error": "Our tests don't give its error for the magnetic order of a compound of Np or Pu, and it can choose the wrong order, or give one to a crystal that really has none."}, "notes": ["The moments are spins alone, and a site's is that within a sphere whose radius is about 0.4 of its atom's shortest bond.", "A label such as Np1 counts that element's sites, in the structure's order.", "The values with spin–orbit coupling rest on a further run, with no atom moved and the spins started along c. All the others leave it out. A small change in an actinide's spin doesn't show that the coupling matters little.", "The moments on neptunium are the spins alone, without the orbital moment, which opposes the spin and is usually as large or larger. The real moments on neptunium, and their order, may be quite different, or they may vanish.", "With spin–orbit coupling a gap in r²SCAN+U is usually too narrow, so it needn't be nearer the real one than the gap without."], "caution": "Some of these results are doubtful; see the notes after them.", "structure": {"cell": {"a": 8.011, "b": 8.01, "c": 8.15, "alpha": 92.13, "beta": 89.39, "gamma": 120.3}, "sites": [["K", "1a", 0.0232, 0.0675, -0.0163], ["Np", "1a", 0.487, 0.475, 0.2507], ["Np", "1a", 0.4879, 0.9772, 0.2548], ["Np", "1a", 0.4898, 0.9783, 0.7548], ["Np", "1a", 0.4879, 0.4766, 0.7507], ["Np", "1a", 0.9874, 0.4737, 0.2504], ["Np", "1a", 0.9886, 0.4781, 0.7509], ["O", "1a", 0.198, 0.4089, 0.2031], ["O", "1a", 0.1711, 0.7378, 0.2927], ["O", "1a", 0.2099, 0.7685, 0.7164], ["O", "1a", 0.2149, 0.3983, 0.796], ["O", "1a", 0.3978, 0.2099, 0.2098], ["O", "1a", 0.4043, 0.1585, 0.7903], ["O", "1a", 0.4302, 0.4282, 0.5154], ["O", "1a", 0.4514, 0.91, 0.0297], ["O", "1a", 0.5271, 1.047, 0.4788], ["O", "1a", 0.5454, 0.5259, 0.9869], ["O", "1a", 0.5722, 0.7969, 0.7252], ["O", "1a", 0.571, 0.7378, 0.2868], ["O", "1a", 0.7564, 0.5471, 0.7107], ["O", "1a", 0.7738, 0.1859, 0.797], ["O", "1a", 0.8067, 0.2065, 0.2034], ["O", "1a", 0.7724, 0.5308, 0.2877], ["O", "1a", 0.99, 0.537, 0.9752], ["O", "1a", 0.9873, 0.4185, 0.5276]], "relaxed_in": "r²SCAN+U (U = 1 eV on Np)", "starting_structure": "a guess, made by putting other elements into another crystal's structure, and relaxing or resizing it with learned potentials"}, "values": {"magnetic_order": "ferrimagnetic", "kind_of_order_is_decided_in_this_method": true, "net_moment_μB_per_formula_unit": 1.0, "magnetisation_T": 0.026, "site_moments_μB": {"Np1": 0.96, "Np2": 1.63, "Np3": -0.95, "Np4": -1.0, "Np5": -0.94, "Np6": 0.94, "O2": 0.04, "O4": 0.03, "O5": -0.05, "O6": 0.05, "O7": 0.03, "O8": -0.07, "O9": -0.08, "O11": 0.05, "O12": -0.05, "O13": 0.03, "O15": 0.04, "O17": -0.03, "O18": -0.04}, "with_spin_orbit": {"sizes_of_spin_moments_μB": {"Np": {"from": 0.85, "to": 1.54}}, "net_spin_moment_μB_per_formula_unit": 0.99}, "without_it_on_the_same_k_points": {"sizes_of_spin_moments_μB": {"Np": {"from": 0.94, "to": 1.63}}, "net_spin_moment_μB_per_formula_unit": 1.0}, "list_of_orders": [{"order": "spins opposed in none of the Np2–Np5 pairs at 3.97 Å, half of the Np3–Np6 pairs at 3.99 Å, all of the Np1–Np2 pairs at 3.99 Å and all of the Np1–Np5 pairs at 4.00 Å", "energy_meV_per_magnetic_atom": -12.5}, {"order": "the ground state's order (spins opposed in all of the Np2–Np5 pairs at 3.97 Å, all of the Np3–Np6 pairs at 3.99 Å, none of the Np1–Np2 pairs at 3.99 Å and all of the Np1–Np5 pairs at 4.00 Å)", "energy_meV_per_magnetic_atom": -12.4}, {"order": "spins opposed in all of the Np2–Np5 pairs at 3.97 Å, half of the Np3–Np6 pairs at 3.99 Å, none of the Np1–Np2 pairs at 3.99 Å and all of the Np1–Np5 pairs at 4.00 Å", "energy_meV_per_magnetic_atom": -12.1}, {"order": "parallel spins", "energy_meV_per_magnetic_atom": 0}]}, "ground_state": {"method": "r²SCAN+U", "program": "dft", "energy_above_hull_meV_per_atom": 15}, "notes_on_the_results": {"notes": ["By their coarse meshes of k-points, the list's energies can be several meV off.", "The crystal's relaxation moved far from the starting structure.", "Started from a learned potential's guess instead, DFT relaxes the crystal into another form, with space group P-1 and 18.46 Å³ per atom, which is 4 meV per atom lower. That form is ferrimagnetic, with moments of up to 1.63 μB within atomic spheres.", "Spins are opposed in all of the Np2–Np5 pairs at 3.97 Å and in all of the Np3–Np6 pairs at 3.99 Å. The pairs that O bridges at over 140° are Np–O–Np at 4.00 Å (140 to 153°), 7/11 opposed; and Np–O–Np at 4.08 Å (153 to 156°), all opposed.", "This is the lowest state found from 50 collinear starts. The list's distances and energies, per Np, are from rougher runs with fewer k-points, on the structure relaxed from parallel spins. With the full k-points, and relaxed only where that promised a gain, this state lies 12.8 meV per Np below parallel spins. Relaxing this order promised next to no gain, so its structure is the one to which the parallel start relaxed. The order that is lowest in the list ends 0.6 meV per Np above this one. The list leaves out further states, from −11.7 up.", "The electrons with a U may settle in several states, and this is the lowest that a search found in this cell."]}}